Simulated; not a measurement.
{"formula": "KBa4Np3O12", "space_group": "R-3", "property": "magnetic ground state among collinear orders", "method": {"name": "r²SCAN+U (U = 1 eV on Np)", "program": "dft", "known_error": "Our tests don't give its error for the magnetic order of a compound of Np or Pu, and it can choose the wrong order, or give one to a crystal that really has none."}, "notes": ["The moments are spins alone, and a site's is that within a sphere whose radius is about 0.4 of its atom's shortest bond.", "A label such as O2 counts that element's sites, in the structure's order.", "The values with spin–orbit coupling rest on a further run, with no atom moved and the spins started along c. All the others leave it out. A small change in an actinide's spin doesn't show that the coupling matters little.", "The moments on neptunium are the spins alone, without the orbital moment, which opposes the spin and is usually as large or larger. The real moments on neptunium, and their order, may be quite different, or they may vanish.", "With spin–orbit coupling a gap in r²SCAN+U is usually too narrow, so it needn't be nearer the real one than the gap without."], "caution": "Some of these results are doubtful; see the notes after them.", "values": {"magnetic_order": "ferromagnetic", "kind_of_order_is_decided_in_this_method": true, "net_moment_μB_per_formula_unit": 6.0, "magnetisation_T": 0.2, "site_moments_μB": {"Np": 1.71, "O2": -0.09}, "with_spin_orbit": {"sizes_of_spin_moments_μB": {"Np": 1.58}, "net_spin_moment_μB_per_formula_unit": 5.64}, "without_it_on_the_same_k_points": {"sizes_of_spin_moments_μB": {"Np": 1.71}, "net_spin_moment_μB_per_formula_unit": 6.0}, "list_of_orders": [{"order": "spins opposed in 2/3 of the Np–Np pairs at 4.42 Å, 1/3 at 6.22 Å and 2/3 at 6.29 Å", "energy_meV_per_magnetic_atom": -0.2}, {"order": "parallel spins", "energy_meV_per_magnetic_atom": 0}, {"order": "spins opposed in 1/3 of the Np–Np pairs at 4.42 Å, 1/3 at 6.22 Å and 2/3 at 6.29 Å", "energy_meV_per_magnetic_atom": 0.4}, {"order": "spins opposed in 1/3 of the Np–Np pairs at 4.42 Å, 2/3 at 6.22 Å and 2/3 at 6.29 Å", "energy_meV_per_magnetic_atom": 0.5}, {"order": "spins opposed in all of the Np–Np pairs at 4.42 Å, none at 6.22 Å and none at 6.29 Å", "energy_meV_per_magnetic_atom": 2.1}]}, "structure": {"cell": {"a": 12.444, "c": 7.74}, "sites": [["K", "3a", 0, 0, 0], ["Ba", "3b", 0, 0, 0.5], ["Ba", "9d", 0.5, 0, 0.5], ["Np", "9e", 0.5, 0, 0], ["O", "18f", 0.0245, 0.2617, 0.5473], ["O", "18f", 0.0613, 0.1834, 0.1968]], "relaxed_in": "r²SCAN+U (U = 1 eV on Np)", "starting_structure": "a calculated one from the Alexandria database"}, "ground_state": {"method": "r²SCAN+U", "program": "dft", "energy_above_hull_meV_per_atom": 2}, "notes_on_the_results": {"notes": ["By their coarse meshes of k-points, the list's energies can be several meV off.", "The crystal's relaxation moved far from the starting structure.", "The crystal's relaxation began in space group Im-3m with 20 atoms in the primitive cell, and didn't keep that symmetry.", "The pairs that O bridges at over 140° are Np–O–Np at 4.42 Å (157°).", "This is the lowest state found from eight collinear starts. The list's distances and energies, per Np, are from rougher runs with fewer k-points, on the structure relaxed from parallel spins. With the full k-points, and relaxed only where that promised a gain, the best other state (spins opposed in 2/3 of the pairs at 4.42 Å, 2/3 at 6.22 Å and 2/3 at 6.29 Å) lies 1.3 meV per Np higher. The list leaves out further states, from +0.9 up.", "The electrons with a U may settle in several states, and this is the lowest that a search found in this cell. The orbitals with a U have less symmetry than the starting structure, and the atoms were free to follow. An order of f orbitals can distort a crystal far more here than it really does."]}}